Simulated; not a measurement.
{"formula": "Sc2Ru5GeSi2", "space_group": "P4/mbm", "property": "Bader charges", "method": {"name": "r²SCAN, with Bader's analysis of the density", "program": "our DFT code", "known_error": "In our tests on over 100 crystals, our DFT code's and VASP's mean charges of an element differed by 0.01 e in the median, and by about 0.3 e at most, in perchlorates, where our DFT code's match a calculation with all the electrons."}, "notes": ["Sites are numbered by element in the order of the structure's list, and are given only where an element's atoms differ by 0.05 e or more.", "A Bader charge is not an oxidation state: in a salt it's usually smaller, and in an alloy it also counts how the atoms share the space.", "Our own script averages the atoms' charges, and gives any maximum of the density on a bond between two like atoms of a non-metal or metalloid to those atoms.", "Electrons between the atoms, as in an electride, count as an atom's unless the density has a maximum there."], "structure": {"cell": {"a": 9.708, "c": 3.129}, "sites": [["Sc", "4g", 0.1717, 0.6717, 0], ["Ru", "2c", 0, 0.5, 0.5], ["Ru", "8j", 0.0689, 0.2025, 0.5], ["Ge", "2a", 0, 0, 0], ["Si", "4g", 0.3708, 0.8708, 0]], "relaxed_in": "r²SCAN", "starting_structure": "a calculated one from the Alexandria database"}, "values": {"mean_charges_e": {"Sc": 1.63, "Ru": -0.95, "Ge": 0.13, "Si": 0.69}, "charges_of_unlike_sites_e": {"Ru1": -1.19, "Ru2": -0.9}, "mean_basin_volumes_Å3": {"Sc": 10.3, "Ru": 18.6, "Ge": 13.9, "Si": 9.8}}, "ground_state": {"method": "r²SCAN", "program": "our DFT code", "energy_above_hull_meV_per_atom": 13, "magnetic_order": "none"}, "run_times": {"this_property": ["Our DFT code, r²SCAN single point with Bader charges (20 atoms, 288 k-points): 32 s on 16 vCPUs (AMD EPYC)."]}}